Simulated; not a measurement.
{"what": "Modifying a surface, as before an etch: H replaced by Br, on diamond(111), with one H on each top C atom", "coverage": "16 exchanges in the cell, which is 18.3 per nm², or 1 for each (1×1) cell of the unreconstructed face", "series": "The coverage changes, through 1, 4, 8, 12 and 16 in the cell.", "method": "Plane-wave PAW DFT in our DFT code, with a smooth cutoff centred on 570 eV, a Γ-centred 3×3 mesh, a dipole correction, and Gaussian smearing of 0.02 eV, extrapolated to zero. Slabs and gases were relaxed in r²SCAN+rVV10. RPBE, rev-vdW-DF2 and HSE06 are single points on the r²SCAN+rVV10 structures and lattice, and of those only rev-vdW-DF2 has dispersion. The cell keeps the untreated lattice, so a modified layer can be strained. Energies have no zero-point, thermal or spin–orbit terms, and none is a barrier. Each slab's energy had a search for lower electronic states, spin-polarised ones included (a lighter one in HSE06). Each gas is the lowest of a few shapes, in each functional's own lowest spin, which needn't be the measured ground state.", "starting_surface": "C₉₆H₃₂, over 87.7 Å². The slab was cut from the bulk crystal, with 3 bilayers and an H-capped back. The lowest bilayer and its H are held.", "search": "Basin hopping with short anneals, on the learned potentials PET-MAD-XS and PET-MAD-S (1.6), which have no spin, tried 29,087 structures, with the added atoms on the surface, in its bonds and beneath it. From the lowest, 200 more were tried on another learned potential. The lowest structures at a lower coverage (repeated at other sites), at a neighbouring coverage (after a further search) and with other added elements were also tried here, first on a learned potential. The surface's own atoms could move, but none was added or lost beyond the exchange, which fixes only the net composition. A structure didn't count if a molecule had come off (but for a hydride that hydrogen bonds hold), if two like added atoms had bonded, if one lay among the held atoms, or if it stood over 6 Å above the starting top. As that limit had refused lower structures here, a last search of 7,193 more, and then on the other potential, allowed 9 Å. DFT calculated 24 of them and relaxed 20, with PET-MAD-S choosing the optimiser's steps. DFT ranked them without spin, apart from the few that had a search for lower states, and then tried 11 of the others again with spin. The lowest in this cell needn't be the real surface's form, nor one that it can reach.", "known_errors": "This kind's check against measurements passed for structures, and missed for energies and levels. In r²SCAN+rVV10, 25 bond lengths of adatoms on metals, Si and Ge were off by a mean 1.3% (0.03 Å), and the commonest site was right in all 30 layers, though for I on Ni(100) the lowest structure was a rebuilt one, and not the measured overlayer. It overbound H, O, Cl and I on metals by a mean 12% of the bond to the free atom (0.41 eV in 14 cases, against a mark of 8%), and by 28% in the four with a halogen. On those 14, rev-vdW-DF2 erred by 12% and RPBE by 5%. They take the lowest calculated coverage, which can be below the measured one. In r²SCAN+rVV10, eight changes of a work function, ionisation energy or electron affinity were off by a mean 38% (0.51 eV, against a mark of 25%), and 11 of 12 measured signs were right. The largest error was 87% (2.6 eV), for O on diamond, where the search found a rebuilt layer that the real surface needn't have. No binding energy was checked on a semiconductor. Against nine measured enthalpies of reactions among main-group gases, the bare electronic energies were off by a mean 2% (0.16 eV) in r²SCAN+rVV10, 8% in RPBE, 5% in rev-vdW-DF2 and 2% in HSE06. Against four of tungsten's fluorides, which also lack spin–orbit coupling, r²SCAN+rVV10 overbound by a mean 7% (0.9 eV). Removal energies haven't been checked against measurements, and aren't etch rates. They can jump by several eV between coverages, with how well the hole heals. Of about 1,600 whose remaining atoms another calculation also reached, a fifth were over 10% lower with the rest in its lowest known form. RPBE's removal energies can be far below the others'. In one test each on Si, TiN and HfO₂, relaxing the slabs in RPBE at its own volume raised them by 1, 5 and 19% (up to 0.65 eV), which closed under a fifth of that difference. A second search, twice as hard and from another seed, ended over 0.05 eV a cell above or below the first in 3 of 78 plain overlayers, and in 33 of 76 rebuilt layers. Those 33 differed by a median 3% of the mean reaction energy (0.04 eV), and four by over 10%. On the same structures and one k-point, VASP differed from our DFT code by a mean 0.7% in both 173 reaction energies (0.01 eV) and 100 removal energies (0.03 eV). Lower structures can still have been missed. A rebuilt layer's shift of levels depends on the structure that its search ended in, which all the methods share. In 76 such layers a second search moved it by a mean 22% (0.24 eV) in r²SCAN+rVV10, and by up to 2 eV, with a change of sign. It moved 78 plain overlayers' shifts by a mean 4%, and seven of those by 0.05 to 0.5 eV.", "doubts": ["Some of these results are doubtful; see the notes after them."], "reaction_energies_eV (negative is downhill)": [{"reaction": "H(surface) + HBr(g) → Br(surface) + H₂(g)", "methods_on_its_sign": "they agree"}, {"reaction": "H(surface) + 1/2 Br₂(g) → Br(surface) + 1/2 H₂(g)", "methods_on_its_sign": "they agree"}], "taking_off_an_atom": {"about": "The energy to take one atom of the surface into the gas, alone or with ligands from within 5 Å. PET-MAD-S ranked up to 12 unlike atoms that have enough within that reach, mostly with only their own and the nearest others, and DFT relaxed what the easiest of those left behind. That had no further search, so each value is an upper bound on its reaction's energy in this cell. A lone atom was taken from a modified site. Bonds and moves are net changes, since a like atom can drop into the hole. Only these products were tried.", "from_this_surface": [{"leaves_as": "CBr₂(g)", "its_unpaired_electrons_in_r²SCAN+rVV10": 0, "energy_eV": {"RPBE": 2.4, "rev-vdW-DF2": 3.99, "HSE06": 3.52}, "methods_on_the_sign": "they agree", "bonds_cut": {"C–C": 1}, "its_ligands": "It had 2 of its 2 ligands already.", "atoms_tried": 8, "largest_move_of_the_rest_Å": 2.26}, {"leaves_as": "CBr₄(g)", "its_unpaired_electrons_in_r²SCAN+rVV10": 0, "energy_eV": {"RPBE": -0.4, "rev-vdW-DF2": 1.82, "HSE06": 0.93}, "methods_on_the_sign": "they disagree, though the two with dispersion agree", "bonds_cut": {"C–C": 1, "C–Br": 2}, "its_ligands": "It had 2 of its 4 ligands, and took 2 from other atoms.", "atoms_tried": 8, "largest_move_of_the_rest_Å": 4.07}], "from_the_starting_surface": [{"leaves_as": "CH(g)", "its_unpaired_electrons_in_r²SCAN+rVV10": 1, "energy_eV": {"r²SCAN+rVV10": 11.48, "RPBE": 10.68, "rev-vdW-DF2": 11.51, "HSE06": 11.79}, "methods_on_the_sign": "they agree", "bonds_cut": {"C–C": 3}, "its_ligands": "It had 1 of its 1 ligand already. For this product no atom was tried with its neighbours' ligands, which could cost less.", "atoms_tried": 1, "largest_move_of_the_rest_Å": 0.11}]}, "levels_eV": {"about": "The edges are the highest filled and lowest empty levels on the mesh, from the vacuum over the top face. The whole slab's are often states of its untreated back, so the upper half's take only levels with a third or more of their weight above about the starting slab's middle, and can jump by 1 eV or more as a level crosses that share. They are a thin slab's, which may be surface states, and aren't the bulk's ionisation energy or electron affinity.", "edges": {"r²SCAN+rVV10": {"before": {"whole_slab": [-3.81, -0.7], "upper_half": [-3.81, -0.7]}, "after": {"whole_slab": [-5.21, -3.84], "upper_half": [-5.21, -3.84]}}, "HSE06": {"before": {"whole_slab": [-4.24, -0.72], "upper_half": [-4.24, -0.72]}, "after": {"whole_slab": [-5.57, -3.63], "upper_half": [-5.57, -3.63]}}}, "rise_of_the_vacuum_level_over_the_held_atoms'_potential": {"RPBE": 2.34, "rev-vdW-DF2": 2.21, "HSE06": 2.53}}, "other_structures": {"others_that_r²SCAN+rVV10_relaxed_to_within_0.01_to_0.2_eV_a_cell": 3, "some_with_other_sites_or_bonds (which needn't be the next lowest)": [{"r²SCAN+rVV10_energy_above_this_one_eV_a_cell": 0.16, "added_atoms": "15 Br bonded to 1 C; 1 Br bonded to 1 C, with at least one of those over 0.6 Å above it. Broken bonds of the surface's own: 27. New ones: 12."}, {"r²SCAN+rVV10_energy_above_this_one_eV_a_cell": 0.79, "added_atoms": "13 Br bonded to 1 C; 3 Br bonded to 1 C, with at least one of those over 0.6 Å above it. Broken bonds of the surface's own: 25. New ones: 11."}]}, "structure": {"about": "Relaxed in r²SCAN+rVV10, in Cartesian Å, and without its 48 deepest atoms.", "cell": [[10.062, 0.0, 0.0], [-5.031, 8.714, 0.0], [0.0, 0.0, 26.0]], "added": ["Br -1.27 6.38 15.10", "Br -1.13 2.27 14.98", "Br 1.79 0.05 14.72", "Br 2.16 8.12 14.30", "Br 4.23 2.20 14.20", "Br 4.42 6.22 13.28", "Br 7.18 3.90 12.94", "Br -0.35 6.57 11.95", "Br 2.48 3.13 11.78", "Br -4.55 8.53 11.17", "Br 1.73 8.46 10.53", "Br -0.76 3.54 10.34", "Br 5.16 3.22 9.68", "Br -1.53 6.45 8.31", "Br 1.43 5.27 8.25", "Br 5.02 5.90 7.65"], "others": ["C -1.83 7.77 13.98", "C 8.27 2.40 13.23", "C 3.69 7.95 13.23", "C -1.28 8.02 12.76", "C 3.47 1.75 12.55", "C 9.16 0.22 12.42", "C 8.56 1.54 12.23", "C 3.56 0.51 11.96", "C 8.34 1.97 10.83", "C 3.47 0.45 10.54", "C 7.66 1.29 9.90", "C 3.62 0.53 9.34", "C 7.57 1.45 8.39", "C 3.71 0.64 7.89", "C 6.36 0.67 7.76", "C 8.77 0.68 7.73", "C 5.06 2.81 7.73", "C 7.57 2.81 7.65", "C 2.56 2.91 7.63", "C 1.31 0.66 7.61", "C 0.00 2.83 7.59", "C 2.52 1.48 7.41", "C 5.05 1.32 7.37", "C 0.01 1.35 7.33", "C 1.27 3.55 7.22", "C -1.79 8.02 7.20", "C 3.79 3.44 7.19", "C 6.36 3.32 7.17", "C -1.26 3.34 7.17", "C 1.78 8.31 7.10", "C -3.34 8.18 7.10", "C 3.28 8.31 7.09", "C 5.03 1.42 5.73", "C -1.31 7.97 5.71", "C 6.30 3.63 5.70", "C 3.79 3.66 5.70", "C 1.29 8.00 5.70", "C -1.26 3.66 5.69", "C 1.26 3.67 5.69", "C 0.00 1.43 5.68", "C 3.74 8.00 5.68", "C 2.53 1.46 5.68", "C -3.76 7.97 5.67", "C 5.03 5.83 5.66", "C 0.00 5.82 5.57", "C 2.52 5.81 5.56", "C -2.52 5.80 5.55", "C 7.55 1.46 5.49", "C -0.01 8.69 5.23", "C 1.26 6.54 5.21", "C 5.03 8.70 5.19", "C 5.04 4.36 5.19", "C -1.27 6.53 5.19", "C 3.76 6.54 5.19", "C 1.26 2.18 5.18", "C 0.00 4.38 5.18", "C -2.51 4.36 5.18", "C 3.78 2.17 5.18", "C 2.52 4.37 5.18", "C -3.77 6.53 5.17", "C 6.28 2.16 5.16", "C -1.25 2.18 5.15", "C 2.52 0.01 5.12", "C 7.54 0.02 5.08"]}, "notes_on_the_results": {"doubts": ["In RPBE the program warned of: unconfirmed state.", "In rev-vdW-DF2 the program warned of: unconfirmed state."]}, "run_times": ["r²SCAN+rVV10 relaxation of the starting surface in our DFT code, with other functionals' single points (128 atoms): 671 s on 16 vCPUs (AMD EPYC 9755).", "r²SCAN+rVV10 relaxations of a gas in our DFT code, with other functionals' single points, 6 runs (2 to 5 atoms): 29 to 1,543 s each on 8 vCPUs (AMD EPYC, AMD EPYC 9755).", "relaxations with the treatment undone, on the learned potential PET-MAD-S (1.6): 176 s on 16 vCPUs (AMD EPYC 9755).", "r²SCAN+rVV10 relaxations of the surfaces that products leave behind, in our DFT code, with other functionals' single points, 2 runs (123 to 126 atoms): 3,069 to 12,374 s each on 16 vCPUs (AMD EPYC 9755, Intel Xeon 6975P-C).", "HSE06 single points in our DFT code, from r²SCAN+rVV10's states, 2 runs (128 atoms): 67 to 101 s each on one H100.", "basin hopping on the learned potentials PET-MAD-XS and PET-MAD-S (1.6), 4 runs (128 atoms): 668 to 9,553 s each on 16 vCPUs (AMD EPYC, Intel Xeon).", "random changes to structures, with no calculation, 2 runs: 6 to 10 s each on 4 vCPUs (AMD EPYC, Intel Xeon).", "relaxations with a learned potential, and not DFT, 3 runs (128 atoms): 11 to 35 s each on one shared H100.", "r²SCAN+rVV10 relaxations of a coverage's candidates in our DFT code, with other functionals' single points, 4 runs (128 atoms): 6,623 to 10,597 s each on 16 vCPUs (AMD EPYC 9755, Intel Xeon 6975P-C)."]}